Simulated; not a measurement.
{"formula": "Pd6PtZn5", "space_group": "Immm", "property": "relaxed structure and formation energy", "method": {"name": "r²SCAN", "program": "dft", "known_error": "On alloys and other crystals with few anions or none in our tests, it missed measured formation enthalpies by 0.05 eV per atom and volumes by 1.5% on average. Its competing phases and elements may have used any of our builds. Put on one zero, their energies agreed within 0.13 meV per atom in nine of ten, but about one magnetic run in fifty ended in another state."}, "notes": ["A learned potential took the relaxation's first steps, and DFT finished it. No distortion of lower symmetry was looked for, except any that an order of spins or orbitals brings, so the crystal may be unstable against one.", "The values with spin–orbit coupling rest on a further run, with no atom moved. All the others leave it out.", "The hull is built from a list of measured and predicted phases of these elements, in the same method. Most of those were relaxed by a learned potential and then loosely by DFT, which in a few left the potential's cell as it was.", "In our tests the cohesive energies of 22 transition metals missed by 0.4 eV per atom on average, and a compound carries its elements' errors in proportion.", "The states at the Fermi level are averaged over about 0.1 eV.", "A label such as Pd1 counts that element's sites, in the structure's order.", "The formation energy is relative to fcc Pd (ferromagnetic in r²SCAN, unlike the real metal; the moments lower that metal by about 10 meV per Pd atom), fcc Pt and hcp Zn.", "Our list of phases has no other structure of this formula, so none was compared."], "values": {"formation_energy_eV_per_atom": -0.535, "energy_above_hull_meV_per_atom": 15, "cohesive_energy_eV_per_atom": 3.67, "band_gap_eV": 0.0, "states_at_fermi_level_per_eV_per_atom": 0.28, "unenhanced_sommerfeld_coefficient_mJ_per_K2_per_mol_of_atoms": 0.66, "density_g_per_cm3": 11.32, "volume_Å3_per_atom": 14.18, "magnetic_order": "none", "formation_energy_with_spin_orbit_eV_per_atom": -0.528, "band_gap_with_spin_orbit_eV": 0.0, "states_at_fermi_level_with_spin_orbit_per_eV_per_atom": 0.29, "dimensions_of_bonding": 3, "is_polar": false, "nearest_neighbours_Å": {"Pd–Zn": 2.57, "Pt–Zn": 2.73}, "neighbours": {"Pd1": "6 Zn (2 at 2.57, 2 at 2.62 and 2 at 2.63 Å), 2 Pt at 2.80 Å and 4 Pd at 2.90 Å", "Pd2": "7 Zn at 2.60 to 2.77 Å, 1 Pt at 2.76 Å and 4 Pd (2 at 2.82 and 2 at 2.90 Å)", "Pt": "4 Zn at 2.73 Å and 8 Pd (4 at 2.76 and 4 at 2.80 Å) [cuboctahedron]", "Zn1": "8 Pd (4 at 2.57 and 4 at 2.60 Å) and 4 Zn at 2.94 Å [distorted cuboctahedron]", "Zn2": "8 Pd (2 at 2.63, 2 at 2.68 and 4 at 2.77 Å), 2 Pt at 2.73 Å and 2 Zn at 2.93 Å [cuboctahedron]", "Zn3": "8 Pd (4 at 2.60 and 4 at 2.62 Å) and 4 Zn (2 at 2.93 and 2 at 2.94 Å) [distorted cuboctahedron]"}, "lowest_mixture_of_other_formulas": [{"formula": "Pd5Zn3", "space_group": "Pbam", "share_of_atoms": 0.667, "formation_energy_eV_per_atom": -0.512, "structure_is_by_analogy": true}, {"formula": "PdPtZn2", "space_group": "I4/mmm", "share_of_atoms": 0.333, "formation_energy_eV_per_atom": -0.626, "structure_is_from": "our own calculations"}], "energy_above_that_mixture_meV_per_atom": 15}, "structure": {"cell": {"a": 4.097, "b": 6.91, "c": 12.025}, "sites": [["Pd", "4g", 0, 0.2761, 0], ["Pd", "8l", 0, 0.2315, 0.3297], ["Pt", "2b", 0, 0.5, 0.5], ["Zn", "2c", 0.5, 0.5, 0], ["Zn", "4i", 0, 0, 0.1506], ["Zn", "4j", 0.5, 0, 0.3245]], "relaxed_in": "r²SCAN", "before_relaxation": {"source": "a calculated one from the Alexandria database", "space_group": "Immm", "cell": {"a": 4.135, "b": 6.984, "c": 12.183}, "sites": [["Pd", "4g", 0, 0.2742, 0], ["Pd", "8l", 0, 0.2336, 0.3299], ["Pt", "2b", 0, 0.5, 0.5], ["Zn", "2c", 0.5, 0.5, 0], ["Zn", "4i", 0, 0, 0.1512], ["Zn", "4j", 0.5, 0, 0.3254]]}}, "notes_on_the_results": {"notes": ["The relaxed crystal is itself among the listed phases, one from Alexandria.", "No lower state came from starting with parallel or opposed spins."]}, "run_times": {"relaxation_and_ground_state": ["The learned potential PET-MAD, first guess at the structure, which DFT may not use (12 atoms): 15 s on 4 vCPUs (AMD EPYC).", "r²SCAN single point, 8 runs (12 atoms): from 14 s (192 k-points, light settings) to 29 s (480 k-points) on 4 vCPUs (AMD EPYC), summing to 2.5 min.", "r²SCAN single point, 4 runs (24 atoms, spin-polarised, light settings): from 14 s (96 k-points) to 29 s (144 k-points) on 16 vCPUs (AMD EPYC), summing to 91 s.", "r²SCAN relaxation (12 atoms, 240 k-points, 5 steps): 11 s on 16 vCPUs (AMD EPYC).", "r²SCAN single point with band energies (12 atoms, 300 k-points, bands at 233 k-points): 19 s on 16 vCPUs (AMD EPYC).", "r²SCAN single point with density of states (12 atoms, 135 k-points, 1,080-point k-mesh for the density of states): 11 s on 16 vCPUs (AMD EPYC).", "r²SCAN+SOC single point with density of states (12 atoms, 135 k-points, 1,080-point k-mesh for the density of states): 41 s on 16 vCPUs (AMD EPYC).", "Together these used 57 vCPU-minutes."]}}